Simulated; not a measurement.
{"formula": "CaHgO2", "space_group": "R-3m", "property": "Bader charges", "method": {"name": "r²SCAN, with Bader's analysis of the density", "program": "our DFT code", "known_error": "In our tests on over 100 crystals, our DFT code's and VASP's mean charges of an element differed by 0.01 e in the median, and by about 0.3 e at most, in perchlorates, where our DFT code's match a calculation with all the electrons."}, "notes": ["A Bader charge is not an oxidation state: in a salt it's usually smaller, and in an alloy it also counts how the atoms share the space.", "Our own script averages the atoms' charges, and gives any maximum of the density on a bond between two like atoms of a non-metal or metalloid to those atoms.", "The values leave out spin–orbit coupling.", "The remaining notes are on the crystal's structure and ground state.", "The gap in r²SCAN is typically 20 to 30% too narrow, by our tests."], "structure": {"cell": {"a": 3.575, "c": 18.699}, "sites": [["Ca", "3a", 0, 0, 0], ["Hg", "3b", 0, 0, 0.5], ["O", "6c", 0, 0, 0.3949]], "relaxed_in": "r²SCAN", "starting_structure": "a calculated one from the Materials Project"}, "values": {"mean_charges_e": {"Ca": 1.6, "Hg": 0.79, "O": -1.2}, "mean_basin_volumes_Å3": {"Ca": 11.9, "Hg": 25.1, "O": 16.0}}, "ground_state": {"method": "r²SCAN", "program": "our DFT code", "energy_above_hull_meV_per_atom": 0, "magnetic_order": "none"}, "run_times": {"this_property": ["Our DFT code, r²SCAN single point with Bader charges (4 atoms, 578 k-points): 5 s on 4 vCPUs (AMD EPYC)."]}}